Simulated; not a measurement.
{"formula": "Ni7In2GaAs2", "space_group": "C2/m", "property": "electric field gradients and quadrupole couplings", "method": {"name": "r²SCAN", "program": "our DFT code", "known_error": "In our tests on 74 crystals, 83 quadrupole couplings of various elements lay typically 10% from the measured ones, and within 25% four times in five, though small ones can be far off."}, "notes": ["The gradients are for atoms at rest. Vzz is the tensor's principal value of largest size. A coupling is the size of eQVzz/h, for the isotope's tabulated quadrupole moment Q (Stone, IAEA, INDC(NDS)-0833, 2021). A site's number counts its element's sites in the structure's order.", "Spin–orbit coupling is left out, which can move the gradients at and beside In. In our tests it moved some heavy elements' by next to nothing, and Bi's in Bi₂Se₃ by over half."], "caution": "Some of these results are doubtful; see the notes after them.", "structure": {"cell": {"a": 5.096, "b": 5.086, "c": 13.501, "beta": 95.57}, "sites": [["Ni", "2a", 0, 0, 0], ["Ni", "4i", 0.1055, 0, 0.4106], ["Ni", "8j", 0.2153, 0.2497, 0.8698], ["In", "4i", 0.389, 0, 0.5997], ["Ga", "2b", 0, 0.5, 0], ["As", "4i", 0.0634, 0, 0.238]], "relaxed_in": "r²SCAN", "starting_structure": "a calculated one from the Alexandria database"}, "values": {"sites": {"Ni1": {"Vzz_1e21_V_per_m2": -3.44, "asymmetry": 0.01, "isotope": "61Ni", "quadrupole_coupling_size_MHz": 13.5, "highest_NQR_line_MHz": 6.75}, "Ni2": {"Vzz_1e21_V_per_m2": 1.9, "asymmetry": 0.86, "isotope": "61Ni", "quadrupole_coupling_size_MHz": 7.44, "highest_NQR_line_MHz": 4.15}, "Ni3": {"Vzz_1e21_V_per_m2": -1.13, "asymmetry": 0.48, "isotope": "61Ni", "quadrupole_coupling_size_MHz": 4.42, "highest_NQR_line_MHz": 2.3}, "In": {"Vzz_1e21_V_per_m2": 19.9, "asymmetry": 0.34, "isotope": "115In", "quadrupole_coupling_size_MHz": 372, "highest_NQR_line_MHz": 61.4}, "Ga": {"Vzz_1e21_V_per_m2": -1.1, "asymmetry": 0.01, "isotope": "69Ga", "quadrupole_coupling_size_MHz": 4.55, "highest_NQR_line_MHz": 2.28}, "As": {"Vzz_1e21_V_per_m2": -6.25, "asymmetry": 0.02, "Vzz_axis": "along c (towards a neighbouring Ni)", "isotope": "75As", "quadrupole_coupling_size_MHz": 47.0, "highest_NQR_line_MHz": 23.5}}}, "ground_state": {"method": "r²SCAN", "program": "our DFT code", "energy_above_hull_meV_per_atom": 102, "magnetic_order": "none"}, "notes_on_the_results": {"notes": ["By Löwdin's projections, As's p orbital along the axis of Vzz holds 1.28 electrons, and the two across it 1.20 each on average. These counts move charge from anions to cations, so they compare only between sites with like neighbours, and to about 0.03 electron. In our tests an imbalance of under 0.2 electron followed the gradient poorly.", "The gradient at Ni1, Ni2 and Ni3 is less sure than the known error says. In our repeats of gradients over 0.3 × 10²¹ V/m² that passed our other checks, our DFT code's and VASP's sizes differed by over a quarter at 17 of 48 sites of Ni and 12 of 44 of Ir, against 4% of all others.", "At Ni1, Ni2, Ni3, In and Ga, a coarser mesh of k-points may change the gradient by up to a quarter, or by 0.04 × 10²¹ V/m² where it is small.", "Where the asymmetry is near 1, Vzz's sign and axis say little."]}, "run_times": {"this_property": ["Our DFT code, r²SCAN single point with electric field gradients, 2 runs (12 atoms): 18 s (1,176 k-points) and 36 s (588 k-points) on 16 vCPUs.", "Our DFT code, r²SCAN single point (12 atoms, 588 k-points): 46 s on 16 vCPUs (Intel Xeon).", "Together these used 27 vCPU-minutes."]}}